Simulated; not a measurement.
{"material": "amorphous Zn₆₇Ga₃₃ oxide", "nominal_atomic_percent": {"Ga": 15.24, "O": 53.81, "Zn": 30.95}, "how_its_cells_were_made": "The learned potential PET-MAD-S 1.6 cooled 6 melts of about 102 atoms (starting temperature 3000 to 3300 K) at 67 to 73 K/ps, with its pressure corrected to DFT's, to 45% of their starting temperature, and then to 300 K in a few ps. VASP, in r²SCAN+rVV10 without spin, then relaxed each glass's atoms and volume at 0 K. Springs kept the hot anions from pairing. So fast a quench leaves more disorder than a real glass has, and the composition may really crystallise or unmix.", "cell": "Number 4 of 6. One cell's values scatter about the glass's.", "atoms_in_the_cell": {"Ga": 14, "O": 51, "Zn": 30}, "structure": {"method": "A learned potential's quench, last relaxed in r²SCAN+rVV10 by our DFT code.", "cubic_cell_side_angstrom": 10.421, "positions_angstrom": {"Ga": [[5.29, 1.61, 0.57], [0.5, 4.14, 2.38], [7.01, 9.54, 4.64], [7.88, 2.5, 2.32], [0.48, 1.67, 0.2], [10.1, 3.67, 5.85], [8.44, 5.22, 3.91], [0.3, 9.15, 9.22], [5.73, 7.59, 6.84], [2.58, 1.94, 5.78], [8.37, 0.84, 9.03], [3.71, 6.1, 8.43], [5.56, 6.77, 0.65], [0.69, 6.46, 4.48]], "O": [[2.35, 7.05, 7.69], [4.54, 7.27, 9.63], [6.99, 2.53, 0.73], [10.06, 5.09, 0.58], [4.6, 5.38, 3.98], [0.13, 10.3, 0.27], [4.97, 9.03, 7.65], [4.16, 2.63, 1.69], [5.22, 4.98, 0.83], [0.73, 1.79, 5.33], [9.42, 2.23, 9.69], [4.87, 2.82, 9.54], [2.08, 4.96, 1.79], [7.34, 7.15, 0.41], [4.95, 5.93, 7.1], [9.62, 6.64, 3.29], [2.73, 9.94, 5.56], [7.69, 4.89, 8.89], [8.81, 2.37, 6.15], [6.84, 1.09, 8.05], [1.92, 9.68, 8.44], [6.59, 2.9, 3.59], [0.65, 4.58, 4.39], [5.76, 0.39, 2.01], [4.39, 0.03, 10.13], [3.49, 2.03, 4.22], [0.84, 2.28, 1.99], [8.64, 5.0, 5.66], [8.66, 0.92, 2.71], [0.29, 7.45, 6.0], [0.15, 4.36, 7.62], [7.45, 8.72, 3.05], [5.79, 8.18, 5.1], [4.67, 7.59, 2.06], [9.57, 10.18, 8.0], [2.62, 5.01, 9.44], [1.54, 7.97, 0.15], [2.69, 3.72, 6.45], [0.41, 9.61, 3.3], [1.93, 2.29, 9.68], [3.74, 1.37, 7.18], [2.13, 7.3, 3.8], [5.93, 3.6, 6.38], [7.09, 5.7, 2.8], [6.04, 0.58, 5.13], [7.47, 7.2, 7.26], [8.71, 9.55, 5.39], [7.58, 9.98, 10.13], [9.11, 3.83, 2.8], [9.87, 7.55, 8.68], [2.78, 10.16, 2.23]], "Zn": [[9.43, 4.12, 9.3], [0.58, 6.27, 7.6], [7.06, 2.32, 5.47], [3.01, 0.87, 8.91], [3.47, 3.88, 0.36], [1.17, 9.24, 1.55], [7.61, 10.02, 1.6], [9.31, 8.57, 3.65], [10.4, 1.08, 3.53], [1.93, 3.6, 8.21], [5.99, 9.94, 8.98], [2.68, 1.69, 2.51], [3.25, 6.13, 2.84], [6.43, 4.0, 10.0], [4.29, 4.52, 5.68], [8.03, 6.92, 9.1], [1.34, 6.08, 0.27], [2.01, 8.62, 6.68], [5.18, 1.46, 3.55], [4.44, 9.45, 1.6], [2.3, 9.23, 3.9], [3.17, 8.6, 9.48], [4.54, 10.26, 6.2], [9.06, 8.3, 6.86], [7.18, 4.99, 6.99], [5.38, 2.36, 7.75], [5.88, 7.03, 3.58], [5.47, 4.23, 2.66], [8.59, 6.12, 1.42], [9.7, 0.68, 6.28]]}}, "density": {"method": "The volume that VASP's r²SCAN+rVV10 gave after the learned potential's quench.", "known_error": "It was 4% from the measured density (root mean square) in 45 oxide glasses and dense films.", "g_per_cm3": 5.51}, "thermal_conductivity": {"method": "Calculated by the harmonic theory of Allen and Feldman, in r²SCAN+rVV10 without spin, by our plane-wave PAW DFT code. That relaxed the cell's atoms again at its volume, to 0.003 eV/Å, and found its force constants by perturbation theory, at 500 eV and Γ. They were interpolated to 4×4×4 wavevectors, with the long-ranged forces of the Born charges. A mode's diffusivity sums its couplings to the others by the heat flux, and we gave that sum's delta function a Gaussian's standard deviation of 1 meV, which is four spacings of the lower half of the modes. The modes have Bose–Einstein statistics, and the structure is frozen at every temperature. Anharmonicity, the long free paths of sound waves, any electrons' heat and a film's interfaces are left out.", "known_error": "It usually reads low, and it failed its check on films. For about 55 bulk oxide glasses at room temperature, it gave a median 0.8 of the measured value, and 0.65 to 1.1 for eight in ten. About a quarter of those were measured as diffusivities, which we multiplied by our own heat capacities. For 19 oxide and nitride films the median was 0.8 too, but that range was 0.5 to 1.6, and it predicted the changes between one laboratory's films no better than assuming none. In–Zn and In–Ga–Zn oxides read 0.45 to 0.75, and no oxide of Hf or Zr could be checked. Other temperatures are nearly unchecked, and the cold values can be much lower still, as Si₃N₄'s was at 100 K.", "at_300_k_w_per_m_k": 0.784, "along_x_y_and_z_at_300_k_w_per_m_k": [0.794, 0.774, 0.785], "by_temperature_w_per_m_k": {"100 K": 0.482, "150 K": 0.61, "200 K": 0.692, "250 K": 0.747, "300 K": 0.784, "400 K": 0.83, "500 K": 0.854, "600 K": 0.868}}, "dielectric_response": {"method": "Perturbation theory in r²SCAN+rVV10 by our DFT code, on a shifted 2×2×2 mesh, with the ions' part from the harmonic modes at Γ. One soft mode can dominate that part in a cell.", "known_error": "These weren't themselves checked against measurements. In 356 oxide cells both constants were a median 2% above those of a method in VASP, whose static constant erred by about 25% against measured oxides. That one was 1.6 to 1.8 times too high for five of nine films with much La or Zr, and only 0.4 to 0.6 of the four highest measured constants, those of Nb₂O₅, SrTa₂O₆, LaLuO₃ and a bismuth borate.", "electronic_dielectric_constant": 4.0, "static_dielectric_constant": 15.7, "mean_born_charges_e": {"Ga": 2.84, "O": -2.02, "Zn": 2.11}}, "run_times": ["r²SCAN+rVV10 relaxation, perturbation theory with a field and Allen–Feldman sums in our DFT code (95 atoms): 554 s on 16 vCPUs (AMD EPYC)."]}